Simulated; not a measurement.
{"reaction": "BMe2(NEtMe) → BMe2 + NEtMe", "what": "Loss of NEtMe from (ethylmethylamino)dimethylborane as a radical, in the gas", "ligands": {"Me": "methyl", "NEtMe": "ethylmethylamido"}, "about": "Each species is calculated as one uncharged molecule in vacuum, in its lowest form found, whatever its form in a real solid, liquid or vapour. Molecules are chosen to fill series, and some have never been made.", "series": ["Loss of NEtMe from MMe2(NEtMe) as a radical, in the gas", "Loss of X from BMe2X as a radical, in the gas", "Loss of NEtMe from B(NEtMe)Z2 as a radical, in the gas"], "method": {"program": "The DFT code, in Gaussian basis sets, with all electrons and scalar relativity (X2C).", "structures": "Shapes, conformers and spins were searched with the learned potential OrbMol-v2. The lowest few of each spin were then relaxed in PBE0-D3(BJ), which also gave the harmonic vibrations. That used x2c-TZVPPall on C and H, and the energies' basis on other atoms.", "energies": "Single points on those structures, each with a search for lower electronic states, in x2c-TZVPPall (quadruple zeta from K on) with added diffuse functions, and with no counterpoise correction. Open shells are unrestricted, and so is a singlet where that lowers it. Each species has the spin that is lowest in ωB97M-V, which is the main method. ωB97M(2) is a double hybrid.", "CCSD(T)": "On restricted Hartree–Fock orbitals, in x2c-TZVPPall, plus MP2's change on going to x2c-QZVPPall with added diffuse functions. Hf to Hg instead have cc-pwCVTZ-PP and cc-pwCVQZ-PP, with core potentials. The valence is correlated, with any shells just under it, and the rest is frozen. It isn't extrapolated to a complete basis.", "thermal_terms": "An ideal gas at 1 bar, of rigid rotors with PBE0-D3(BJ)'s unscaled harmonic vibrations. The entropy of modes under about 100 cm⁻¹ is damped by Grimme's formula. Only one conformer counts, so entropies and free energies of floppy molecules are rough. All the methods share these terms, and the spin–orbit shift.", "charges_and_bond_orders": "Intrinsic charges and spin populations come from the DFT code's own form of intrinsic atomic orbitals, and bond orders are Wiberg–Mayer indices in similar orbitals.", "spin_orbit_coupling": "Only degenerate radicals' first-order lowering is counted, from their PBE0 orbitals, or for a free atom from the DFT code's built-in PBE atom."}, "check_against_measurements": "This reaction counts as unchecked, as the check had too few cases like it. On 36 measured main-group bond enthalpies (nearly all to H, halogens or alkyls, and none of them to Ga or In), ωB97M-V is off by a mean of 10 kJ/mol (3.1%), and passes the marks that were set beforehand.", "check_of_the_search": "Of 139 random reactions that were searched again, with 2.5 times the effort and other random starts, 0 of 263 species and 2 of 32 saddles came out over 4 kJ/mol lower. The largest fall in a barrier was 41 kJ/mol (13%). The reaction enthalpies moved by a mean of 0.1 kJ/mol (0.04%). That leaves out 1 whose repeat hadn't ended.", "products_less_reactants": {"enthalpy_at_298_K_kJ_per_mol": {"ωB97M-V": 517.4, "PBE0-D3(BJ)": 494.5, "r²SCAN-D4": 473.8, "ωB97M(2)": 522.0, "CCSD(T)": 518.5}, "agreement": "The 5 values agree on its sign. They span 48 kJ/mol, or 9% of ωB97M-V's.", "its_parts_kJ_per_mol": {"ωB97M-V electronic energy": 539.9, "spin–orbit shift": 0.0, "PBE0-D3(BJ) zero-point energy": -27.2, "heating to 298 K": 4.7}, "PBE0-D3(BJ)_entropy_at_298_K_J_per_mol_K": 201, "ωB97M-V_Gibbs_energy_at_1_bar_kJ_per_mol": {"298 K": 458, "500 K": 416, "700 K": 375}, "D3(BJ)_dispersion's_part_of_PBE0's_value_kJ_per_mol": 14.0}, "the_broken_bond_in_PBE0-D3(BJ)": {"ligand": "NEtMe", "distances_Å": {"B–N": 1.405}, "bond_order": 1.34, "relaxed_force_constant_N_per_m": 613, "ligand's_intrinsic_charge_e": -0.01, "ligand's_Bader_charge_e": -0.71, "electronic_energy_to_part_the_unrelaxed_fragments_kJ_per_mol": 536, "their_relaxation_afterwards_kJ_per_mol": {"the rest": -11, "the ligand": -9}}, "ceilings_on_the_rate": {"method": "A rough ceiling, as no path was searched: the equilibrium constant, times the rate at which the two products would rejoin if every collision of hard spheres 5 Å across did so, and at most kT/h. A barrier to rejoining, a change of spin or the need to line up makes the real rate lower, perhaps by powers of ten. It's the forward rate alone, in the high-pressure limit, so a small molecule at a reactor's pressure can be far slower, and a surface far faster. The rates aren't checked against measurements, and an error of 10 kJ/mol changes one 8-fold at 300 °C. The methods share their entropies, whose error can be tenfold too, and isn't in the spread.", "200 °C": {"log10_of_the_rate_per_s": {"ωB97M-V": -36.7, "PBE0-D3(BJ)": -34.1, "r²SCAN-D4": -31.9, "ωB97M(2)": -37.2, "CCSD(T)": -36.8}, "spread_across_methods_in_powers_of_ten": 5.3, "in_ωB97M-V": {"set_by": "the products' parting", "ΔH_kJ_per_mol": 517, "log10_of_the_prefactor_of_exp(−ΔH/RT)_per_s": 20.5}}, "300 °C": {"log10_of_the_rate_per_s": {"ωB97M-V": -26.7, "PBE0-D3(BJ)": -24.6, "r²SCAN-D4": -22.7, "ωB97M(2)": -27.1, "CCSD(T)": -26.8}, "spread_across_methods_in_powers_of_ten": 4.4, "in_ωB97M-V": {"set_by": "the products' parting", "ΔH_kJ_per_mol": 517, "log10_of_the_prefactor_of_exp(−ΔH/RT)_per_s": 20.4}}, "400 °C": {"log10_of_the_rate_per_s": {"ωB97M-V": -19.7, "PBE0-D3(BJ)": -17.9, "r²SCAN-D4": -16.3, "ωB97M(2)": -20.1, "CCSD(T)": -19.8}, "spread_across_methods_in_powers_of_ten": 3.7, "in_ωB97M-V": {"set_by": "the products' parting", "ΔH_kJ_per_mol": 517, "log10_of_the_prefactor_of_exp(−ΔH/RT)_per_s": 20.4}}}, "species": [{"species": "BMe2(NEtMe)", "name": "(ethylmethylamino)dimethylborane", "formula": "C5H14BN", "spin": "singlet", "starts_relaxed": {"by the learned potential": 32, "by DFT, until clearly higher": 1}, "in_PBE0-D3(BJ)": {"bonds_to_the_centre": [{"ligand": "Me", "count": 2, "distances_Å": {"B–C": 1.586}, "bond_order": 0.99, "relaxed_force_constant_N_per_m": 351, "ligand's_intrinsic_charge_e": -0.16}, {"ligand": "NEtMe", "count": 1, "distances_Å": {"B–N": 1.405}, "bond_order": 1.34, "relaxed_force_constant_N_per_m": 613, "ligand's_intrinsic_charge_e": -0.01}], "angles_degrees": {"C–B–C": [118], "C–B–N": [120, 122]}, "centre's_charge_e": {"intrinsic": 0.32, "Bader": 2.05}, "dipole_moment_D": 1.27, "highest_filled_level_eV": -6.87, "orbital_gap_eV": 6.67, "zero_point_energy_kJ_per_mol": 498.1, "entropy_at_298_K_J_per_mol_K": 405, "strongest_harmonic_infrared_bands_[cm⁻¹,km/mol]": [[1340, 107], [1440, 65], [1544, 151], [3033, 68], [3132, 89]], "atoms_Å": "B 0.000 0.000 0.000; C -1.022 -0.270 -1.182; H -2.048 -0.354 -0.806; H -1.019 0.541 -1.912; H -0.815 -1.199 -1.723; C 0.686 1.421 0.073; H -0.074 2.199 -0.048; H 1.251 1.651 0.977; H 1.362 1.544 -0.781; C 0.539 -0.398 3.340; C 1.204 -0.843 2.048; N 0.272 -1.002 0.946; C -0.379 -2.292 0.950; H 0.080 0.584 3.212; H 1.269 -0.333 4.150; H -0.241 -1.095 3.649; H 1.973 -0.125 1.765; H 1.717 -1.798 2.206; H -0.890 -2.477 1.900; H -1.120 -2.352 0.158; H 0.348 -3.100 0.805"}}, {"species": "BMe2", "name": "dimethylboron", "formula": "C2H6B", "spin": "doublet", "⟨S²⟩_in_ωB97M-V": 0.751, "starts_relaxed": {"by the learned potential": 16, "by DFT, until clearly higher": 1}, "in_PBE0-D3(BJ)": {"bonds_to_the_centre": [{"ligand": "Me", "count": 2, "distances_Å": {"B–C": 1.544}, "bond_order": 1.09, "relaxed_force_constant_N_per_m": 382, "ligand's_intrinsic_charge_e": -0.12}], "angles_degrees": {"C–B–C": [129]}, "centre's_charge_e": {"intrinsic": 0.25, "Bader": 1.37}, "centre's_intrinsic_spin_population": 0.91, "dipole_moment_D": 1.06, "highest_filled_level_eV": -4.94, "orbital_gap_eV": 4.09, "zero_point_energy_kJ_per_mol": 193.3, "entropy_at_298_K_J_per_mol_K": 291, "strongest_harmonic_infrared_bands_[cm⁻¹,km/mol]": [[1009, 20], [1174, 29], [1328, 125], [1450, 16], [3056, 39]], "atoms_Å": "B 0.000 0.000 0.000; C -0.591 -1.391 -0.316; H -1.678 -1.278 -0.183; H -0.285 -2.186 0.365; H -0.435 -1.714 -1.353; C 0.295 1.178 -0.953; H -0.325 1.179 -1.859; H 1.333 1.023 -1.287; H 0.269 2.165 -0.491"}}, {"species": "NEtMe", "name": "ethylmethylaminyl radical", "formula": "C3H8N", "smiles": "CC[N]C", "spin": "doublet", "⟨S²⟩_in_ωB97M-V": 0.754}], "run_times": ["search over shapes, conformers and spins, with the learned potential OrbMol-v2, 3 runs (9 to 21 atoms): 22 to 96 s each on 4 vCPUs (AMD EPYC, Intel Xeon).", "PBE0-D3(BJ) relaxations and vibrations, in the DFT code (21 atoms): 39 s on 8 vCPUs (AMD EPYC).", "single points in four functionals, with PBE0's charges and bond orders, in the DFT code (21 atoms): 60 s on 8 vCPUs (AMD EPYC).", "PBE0-D3(BJ) relaxations and vibrations, in the DFT code, 2 runs (9 to 12 atoms): 32 to 55 s each on 4 vCPUs (AMD EPYC).", "single points in four functionals, with PBE0's charges and bond orders, in the DFT code, 2 runs (9 to 12 atoms): 47 to 56 s each on 4 vCPUs (AMD EPYC).", "CCSD(T) in a triple-zeta basis, and MP2 in a quadruple-zeta one, in the DFT code (21 atoms): 222 s on 16 vCPUs (AMD EPYC).", "CCSD(T) in a triple-zeta basis, and MP2 in a quadruple-zeta one, in the DFT code, 2 runs (9 to 12 atoms): 32 to 94 s each on 8 vCPUs (AMD EPYC).", "PBE0-D3(BJ) single points of the two unrelaxed fragments, in the DFT code (9 atoms): 10 s on 4 vCPUs (AMD EPYC)."]}